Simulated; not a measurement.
{"formula": "Ba8NiAu2Zn", "space_group": "P2/m", "property": "magnetic ground state among collinear orders", "method": {"name": "r²SCAN", "program": "dft", "known_error": "On metals with no moment on V to Ni or in an f shell in our tests, it told rightly whether a magnet has a net moment or is an antiferromagnet in 4 of 7, gave moments to 7 of 18 that have no magnetic order, and made weak magnets' moments several times too large. Its competing phases and elements may have used any of our builds. Put on one zero, their energies agreed within 0.13 meV per atom in nine of ten, but about one magnetic run in fifty ended in another state."}, "notes": ["The moments are spins alone, and a site's is that within a sphere whose radius is about 0.4 of its atom's shortest bond.", "The values with spin–orbit coupling rest on a further run, with no atom moved and the spins started along c. All the others leave it out.", "The polarisation is averaged over about 0.1 eV."], "caution": "Some of these results are doubtful; see the notes after them.", "values": {"magnetic_order": "ferromagnetic", "kind_of_order_is_decided_in_this_method": false, "net_moment_μB_per_formula_unit": 0.31, "magnetisation_T": 0.006, "site_moments_μB": {"Zn": 0.12}, "spin_polarisation_at_fermi_level_percent": 3, "with_spin_orbit": {"sizes_of_spin_moments_μB": {"Zn": 0.16}, "net_spin_moment_μB_per_formula_unit": 0.36}, "without_it_on_the_same_k_points": {"sizes_of_spin_moments_μB": {"Zn": 0.16}, "net_spin_moment_μB_per_formula_unit": 0.28}, "list_of_orders": [{"order": "parallel spins", "energy_meV_per_magnetic_atom": 0}, {"order": "no moments", "energy_meV_per_magnetic_atom": 13.0}]}, "structure": {"cell": {"a": 7.67, "b": 9.694, "c": 7.806, "beta": 91.12}, "sites": [["Ba", "2m", 0.277, 0, 0.6958], ["Ba", "2n", 0.2896, 0.5, 0.6822], ["Ba", "4o", 0.2085, 0.2303, 0.184], ["Ni", "1a", 0, 0, 0], ["Au", "2l", 0.5, 0.246, 0.5], ["Zn", "1b", 0, 0.5, 0]], "relaxed_in": "r²SCAN", "starting_structure": "a calculated one from the Alexandria database"}, "ground_state": {"method": "r²SCAN", "program": "dft", "energy_above_hull_meV_per_atom": 65}, "notes_on_the_results": {"notes": ["By their coarse meshes of k-points, the list's energies can be several meV off.", "The magnetic order is undecided, since no order with opposed spins was tried. The values are for parallel spins. DFT often gives a metal weak moments that the real one lacks, so this one's may not be real.", "This is the lowest state found from two collinear starts. The list's distances and energies, per Zn, are from rougher runs with fewer k-points, on the structure relaxed from parallel spins. With the full k-points, and relaxed only where that promised a gain, the best other state lies 8.2 meV per Zn higher."]}}